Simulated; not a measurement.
{"formula": "CaMgNbO4F", "space_group": "C2/c", "property": "band gap under pressure", "method": {"name": "r²SCAN, from cells of slightly less and more volume with the shape and atoms relaxed, at 0 K", "program": "dft", "known_error": "In our tests of r²SCAN on nine mostly stiff crystals without moments, the gap's dE/d ln V was on average 1.0 eV from the measured one and its dE/dP 7 meV per GPa, though a soft crystal's error per GPa can be many times that."}, "notes": ["The remaining notes are on the crystal's structure and ground state.", "In a wide-gap oxide of Ti, V, Nb, Ta, Mo or W, the gap in r²SCAN is typically 0 to 15% below the measured edge of absorption, by our tests."], "caution": "Some of these results are doubtful; see the notes after them.", "structure": {"cell": {"a": 6.978, "b": 9.179, "c": 7.374, "beta": 115.82}, "sites": [["Ca", "4e", 0, 0.3241, 0.25], ["Mg", "4a", 0, 0, 0], ["Nb", "4e", 0, 0.6857, 0.25], ["O", "8f", 0.1208, 0.2071, 0.6117], ["O", "8f", 0.1914, 0.4411, 0.9292], ["F", "4e", 0, 0.0777, 0.25]], "relaxed_in": "r²SCAN", "starting_structure": "a calculated one from the Open Quantum Materials Database"}, "values": {"gap_slope_with_pressure_meV_per_GPa": null, "gap_slope_with_log_volume_eV": null, "least_direct_gap_slope_with_log_volume_eV": null, "hydrostatic_bulk_modulus_GPa": 78.3}, "ground_state": {"method": "r²SCAN", "program": "dft", "energy_above_hull_meV_per_atom": 61, "band_gap_eV": 5.36, "magnetic_order": "none"}, "notes_on_the_results": {"notes": ["With 2% less and more volume (steps of 0.02 in ln V), and the shape and atoms relaxed, the pressure changes by +1.64 and −1.49 GPa, which is a bulk modulus of 78.3 GPa. Each 1% of volume changes a by 0.37%, b by 0.20% and c by 0.47%, and the angles too.", "The r²SCAN gap changes by +44 meV when squeezed and by −54 meV when stretched. Those make no single slope. The squeezed side alone gives a dE/d ln V of −2.22 eV and the stretched side −2.69, and neither counts as a result.", "The least direct gap changes by +45 meV when squeezed and by −55 meV when stretched. Those make no single slope. The squeezed side alone gives a dE/d ln V of −2.27 eV and the stretched side −2.73, and neither counts as a result.", "A small strain leads to a lower energy, so the structure may be unstable, and these results are for it with its symmetry kept."]}, "run_times": {"this_property": ["r²SCAN relaxation in a fixed cell, 7 runs (16 atoms, 175 k-points): from 9 s (1 step) to 19 s (6 steps) on 16 vCPUs (AMD EPYC), summing to 99 s.", "r²SCAN single point with band energies, 3 runs (16 atoms, 45 k-points, bands at 59 k-points): 5 to 8 s each on 16 vCPUs (AMD EPYC), summing to 19 s.", "Together these used 31 vCPU-minutes."]}}